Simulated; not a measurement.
{"formula": "BaCuIrO6", "space_group": "C2", "property": "effective masses", "method": {"name": "r²SCAN without spin–orbit coupling or phonons, as the bare bands' conductivity masses, averaged over each edge's carriers at 300 K", "program": "The DFT code and BoltzTraP2 26.3.1"}, "notes": ["A carrier's mass is the harmonic mean over directions.", "The distance to the next band is the least at one k-point, among the states within 0.1 eV of the edge.", "The masses are averaged over magnetic domains.", "Spin–orbit coupling on its heavy atoms can change the masses markedly.", "The moments are held in their order, which a real crystal may have lost at 300 K. Another order, even of nearly the same energy, can halve or double a heavy mass.", "The remaining notes are on the crystal's structure and ground state.", "r²SCAN binds monovalent Cu in oxides too weakly against divalent Cu and the metal, by about 0.1 eV for each Cu atom in our test against measurement. So it makes Cu₂O unstable against CuO and Cu, though the real one is stable.", "The magnetic orders were compared without spin–orbit coupling, which is strong on Ir, and can change which is lowest.", "r²SCAN can choose the wrong magnetic order, or give one to a crystal that really has none."], "caution": "Some of these results are doubtful; see the notes after them.", "values": {"electron_mass_mₑ": 7.1, "electron_masses_by_direction_mₑ": {"at 3° from a": 5.2, "along b": 7.5, "at 3° from the normal to the ab plane": 10}, "electron_density_of_states_mass_mₑ": 6.0, "effective_density_of_conduction_states_at_300_K_per_cm3": 3.7e+20, "distance_to_the_next_conduction_band_of_its_spin_eV": 0.1, "hole_mass_mₑ": 20, "hole_masses_by_direction_mₑ": {"along a": 13, "along b": 26, "normal to the ab plane": 28}, "hole_density_of_states_mass_mₑ": 16, "effective_density_of_valence_states_at_300_K_per_cm3": 1.6e+21, "distance_to_the_next_valence_band_of_its_spin_eV": 0.04}, "structure": {"cell": {"a": 5.481, "b": 8.625, "c": 5.624, "beta": 94.76}, "sites": [["Ba", "2a", 0, 0, 0], ["Cu", "2b", 0, 0.7003, 0.5], ["Ir", "2b", 0, 0.358, 0.5], ["O", "4c", 0.1158, 0.5404, 0.6852], ["O", "4c", 0.1589, 0.2459, 0.7319], ["O", "4c", 0.1979, 0.8469, 0.661]], "relaxed_in": "r²SCAN", "starting_structure": "a calculated one from the Alexandria database"}, "ground_state": {"method": "r²SCAN", "program": "dft", "energy_above_hull_meV_per_atom": 76, "magnetic_order": "antiferromagnetic"}, "notes_on_the_results": {"notes": ["The gap of these bands, 0.57 eV, is well under HSE06's, 1.72, but HSE06 can overstate the gaps of such compounds, so either may be the nearer.", "The real crystal may be a metal, without these band edges.", "The magnetic cell is twice as large as the crystal's primitive cell. That folds the bands, so the next band can be the same one, brought from another wavevector.", "The remaining notes are on the crystal's structure and ground state.", "Without a U, the gap in r²SCAN of a compound with moments on an open d shell can be several times too narrow."], "on_the_method": {"known_error": "We have no test on magnets or on bands as narrow as its electrons' and holes', whose masses depend strongly on the functional, and whose real carriers often hop as small polarons."}}, "run_times": {"this_property": ["r²SCAN single point with band energies, 5 runs (18 atoms, 150 k-points, spin-polarised): from 27 s (bands at 1 k-point) to 1.8 min (bands at 320 k-points) on 16 vCPUs (AMD EPYC), summing to 6.1 min.", "BoltzTraP2, band interpolation and Boltzmann transport (18 atoms, 14 bands, 379 irreducible k-points): 8 s on 4 vCPUs (AMD EPYC).", "Together these used 98 vCPU-minutes."]}}